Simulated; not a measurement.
{"formula": "Sc2Co2Zn15", "space_group": "R-3m", "property": "relaxed structure and formation energy", "method": {"name": "r²SCAN", "program": "dft", "known_error": "On magnetic metals in our tests, it missed measured formation enthalpies by 0.08 eV per atom and volumes by 2% on average. Its competing phases and elements may have used any of our builds. Put on one zero, their energies agreed within 0.13 meV per atom in nine of ten, but about one magnetic run in fifty ended in another state."}, "notes": ["The hull is built from a list of measured and predicted phases of these elements, in the same method. Most of those were relaxed by a learned potential and then loosely by DFT, which in a few left the potential's cell as it was.", "In our tests the cohesive energies of 22 transition metals missed by 0.4 eV per atom on average, and a compound carries its elements' errors in proportion.", "The states at the Fermi level are averaged over about 0.1 eV.", "A label such as Zn1 counts that element's sites, in the structure's order.", "The formation energy is relative to hcp Sc (ferromagnetic in r²SCAN, unlike the real metal; the moments lower that metal by about 40 meV per Sc atom), ferromagnetic fcc Co (lower in r²SCAN than its usual form) and hcp Zn.", "Our list of phases has no other structure of this formula, so none was compared.", "r²SCAN puts the magnetic metals Cr, Fe and Co too low in energy beside many of their compounds, so one that has been made can seem unstable, most of all where that element is among its competing phases. In our tests, the formation energies of CoSb, Co₂P, Zr₂Co, HfCo₂, FeGe, FeSi and Cr₃Si lay about 0.1 to 0.2 eV per atom above measured ones, but those of Pt's alloys with Cr or Fe (CrPt₃, FePt, FePt₃ and Fe₃Pt) lay about as far below.", "r²SCAN can give a metal moments that are too large, or that the real one lacks, and can choose the wrong order."], "caution": "Some of these results are doubtful; see the notes after them.", "values": {"formation_energy_eV_per_atom": -0.16, "energy_above_hull_meV_per_atom": 46, "cohesive_energy_eV_per_atom": 2.24, "band_gap_eV": 0.0, "states_at_fermi_level_per_eV_per_atom": 0.32, "unenhanced_sommerfeld_coefficient_mJ_per_K2_per_mol_of_atoms": 0.76, "density_g_per_cm3": 7.16, "volume_Å3_per_atom": 14.51, "magnetic_order": "antiferromagnetic", "kind_of_order_is_decided_in_this_method": true, "net_moment_μB_per_formula_unit": 0.0, "dimensions_of_bonding": 3, "is_polar": false, "nearest_neighbours_Å": {"Co–Co": 2.42, "Zn–Zn": 2.48, "Sc–Co": 2.92}, "neighbours": {"Sc": "1 Co at 2.92 Å and 18 Zn at 3.10 to 3.48 Å", "Co": "1 Co at 2.42 Å, 12 Zn (3 at 2.66, 3 at 2.78 and 6 at 2.79 Å) and 1 Sc at 2.92 Å", "Zn1": "8 Zn (4 at 2.48 and 4 at 2.53 Å), 2 Co at 2.66 Å and 2 Sc at 3.21 Å [icosahedron]", "Zn2": "8 Zn at 2.48 to 2.69 Å, 2 Co at 2.79 Å and 2 Sc at 3.10 Å [distorted icosahedron]", "Zn3": "8 Zn at 2.51 to 2.69 Å, 1 Co at 2.78 Å and 3 Sc (1 at 3.10, 1 at 3.17 and 1 at 3.48 Å)"}, "lowest_mixture_of_other_formulas": [{"formula": "Sc3Zn17", "space_group": "Im-3", "share_of_atoms": 0.619, "formation_energy_eV_per_atom": -0.263, "structure_is_from": "the Materials Project"}, {"formula": "Co2Zn3", "space_group": "P4_132", "share_of_atoms": 0.263, "formation_energy_eV_per_atom": -0.069, "structure_is_from": "our own calculations"}, {"formula": "Sc2Zn17", "space_group": "R-3m", "share_of_atoms": 0.118, "formation_energy_eV_per_atom": -0.212, "structure_is_by_analogy": true}], "energy_above_that_mixture_meV_per_atom": 46}, "structure": {"cell": {"a": 8.671, "c": 12.7}, "sites": [["Sc", "6c", 0, 0, 0.3255], ["Co", "6c", 0, 0, 0.0954], ["Zn", "9d", 0.5, 0, 0.5], ["Zn", "18f", 0.2894, 0, 0], ["Zn", "18h", 0.1688, 0.8312, 0.1847]], "relaxed_in": "r²SCAN", "before_relaxation": {"source": "a guess, made by putting other elements into a known structure and scaling its cell", "space_group": "R-3m", "cell": {"a": 8.854, "c": 12.744}, "sites": [["Sc", "6c", 0, 0, 0.3353], ["Co", "6c", 0, 0, 0.1116], ["Zn", "9d", 0.5, 0, 0.5], ["Zn", "18f", 0.279, 0, 0], ["Zn", "18h", 0.1664, 0.8336, 0.1816]]}}, "notes_on_the_results": {"notes": ["DFT reaches this structure both by itself and after a learned potential has taken the relaxation's first steps. No distortion of lower symmetry was looked for, except any that an order of spins or orbitals brings, so the crystal may be unstable against one.", "In its magnetic order, a distortion shifts atoms by up to 0.01 Å, which is averaged out in the structure that is given."]}, "run_times": {"relaxation_and_ground_state": ["The learned potential PET-OMat, first guess at the structure, which DFT may not use (19 atoms): 10 s on 4 vCPUs (Intel Xeon).", "r²SCAN single point, 5 runs (19 atoms): from 31 s (32 k-points, spin-polarised) to 2.0 min (112 k-points, spin-polarised, light settings) on 4 vCPUs (Intel Xeon), summing to 4.7 min.", "r²SCAN single point, 10 runs (spin-polarised): from 24 s (19 atoms, 128 k-points, light settings) to 2.0 min (38 atoms, 200 k-points) on 16 vCPUs (Intel Xeon), summing to 8.7 min.", "r²SCAN relaxation, 3 runs (spin-polarised): from 22 s (19 atoms, 54 k-points, 5 steps) to 2.4 min (38 atoms, 72 k-points, 4 steps) on 16 vCPUs (Intel Xeon), summing to 3.2 min.", "r²SCAN single point with band energies (38 atoms, 200 k-points, bands at 131 k-points, spin-polarised): 3.4 min on 16 vCPUs (Intel Xeon).", "Together these used 4.4 vCPU-hours."]}}